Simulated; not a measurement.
{"formula": "InTaF6", "space_group": "R-3m", "property": "relaxed structure and formation energy", "method": {"name": "r²SCAN", "program": "dft", "known_error": "On oxides and halides in our tests, it missed measured formation enthalpies by 0.07 eV per atom and volumes by 1% on average. Its competing phases and elements may have used any of our builds. Put on one zero, their energies agreed within 0.13 meV per atom in nine of ten, but about one magnetic run in fifty ended in another state."}, "notes": ["A learned potential took the relaxation's first steps, and DFT finished it. No distortion of lower symmetry was looked for, except any that an order of spins or orbitals brings, so the crystal may be unstable against one.", "The values with spin–orbit coupling rest on a further run, with no atom moved. All the others leave it out.", "The hull is built from a list of measured and predicted phases of these elements, in the same method. Most of those were relaxed by a learned potential and then loosely by DFT, which in a few left the potential's cell as it was.", "In our tests the cohesive energies of 22 transition metals missed by 0.4 eV per atom on average, and a compound carries its elements' errors in proportion.", "The formation energy is relative to tetragonal In, bcc Ta and F₂ molecules.", "The gap of a halide in r²SCAN is typically 25 to 35% too narrow, by our tests.", "With spin–orbit coupling a gap in r²SCAN is usually too narrow, so it needn't be nearer the real one than the gap without."], "structure": {"cell": {"a": 7.703, "c": 7.903}, "sites": [["In", "3a", 0, 0, 0], ["Ta", "3b", 0, 0, 0.5], ["F", "18h", 0.1157, 0.8843, 0.6419]], "relaxed_in": "r²SCAN", "before_relaxation": {"source": "a calculated one from the Alexandria database", "space_group": "R-3m", "cell": {"a": 7.846, "c": 8.174}, "sites": [["In", "3a", 0, 0, 0], ["Ta", "3b", 0, 0, 0.5], ["F", "18h", 0.115, 0.885, 0.6384]]}}, "values": {"formation_energy_eV_per_atom": -3.126, "energy_above_hull_meV_per_atom": 6, "cohesive_energy_eV_per_atom": 5.08, "band_gap_eV": 4.06, "gap_is_direct": false, "least_direct_gap_eV": 4.12, "density_g_per_cm3": 5.03, "volume_Å3_per_atom": 16.92, "magnetic_order": "none", "formation_energy_with_spin_orbit_eV_per_atom": -3.122, "band_gap_with_spin_orbit_eV": 3.95, "least_direct_gap_with_spin_orbit_eV": 3.98, "dimensions_of_bonding": 3, "is_polar": false, "nearest_neighbours_Å": {"Ta–F": 1.91, "In–F": 2.91}, "neighbours": {"In": "12 F (6 at 2.91 and 6 at 3.22 Å)", "Ta": "6 F at 1.91 Å [TaF₆ octahedron]", "F": "1 Ta at 1.91 Å and 2 In at 2.91 and 3.22 Å"}, "shortest_distances_of_other_pairs_Å": {"In–Ta": 3.95}, "lowest_mixture_of_other_formulas": [{"formula": "TaF5", "space_group": "C2/m", "share_of_atoms": 0.75, "formation_energy_eV_per_atom": -3.468, "structure_is_from": "the Materials Project"}, {"formula": "InF2", "space_group": "C2/c", "share_of_atoms": 0.188, "formation_energy_eV_per_atom": -2.498, "structure_is_from": "Alexandria"}, {"formula": "In", "share_of_atoms": 0.062}], "energy_above_that_mixture_meV_per_atom": -56}, "notes_on_the_results": {"notes": ["Through its 12 F, In shares faces with 2 Ta, edges with 6 In, and corners with 6 Ta. Through its 6 F, Ta shares faces with 2 In, and corners with 6 In.", "The crystal lies 6 meV per atom above another structure of this formula, one built by analogy with a form of InTaCl₆, in space group P1. That structure has a formation energy of −3.132 eV per atom and 16.3 Å³ per atom, and is listed with 8 atoms in its primitive cell. On its own mesh of k-points, that structure's gap is 4.1 eV in r²SCAN.", "No moments survive from a start with parallel spins.", "The band gap is indirect, from the zone-boundary point k = (0, 1, 0.5) to the zone-boundary point k = (0.5, 0, 0.5). The least direct gap lies at the zone-boundary point k = (0, 1, 0.5). Here k is in the reciprocal axes of the conventional cell."]}, "run_times": {"relaxation_and_ground_state": ["The learned potential PET-MAD, first guess at the structure, which DFT may not use (8 atoms): 14 s on 4 vCPUs (AMD EPYC).", "r²SCAN single point, 2 runs (8 atoms): 5 s (54 k-points) and 9 s (108 k-points, spin-polarised) on 4 vCPUs (AMD EPYC).", "r²SCAN relaxation (8 atoms, 108 k-points, 7 steps): 10 s on 4 vCPUs (AMD EPYC).", "r²SCAN relaxation (8 atoms, 7×7×7 k-mesh, 2 steps): 6 s on 16 vCPUs (AMD EPYC).", "r²SCAN single point with band energies, 2 runs (8 atoms, 80 k-points): 5 s (bands at 8 k-points) and 8 s (bands at 62 k-points) on 4 vCPUs (AMD EPYC).", "r²SCAN+SOC single point with band energies (8 atoms, 54 k-points, bands at 9 k-points): 8 s on 4 vCPUs (AMD EPYC).", "r²SCAN+SOC single point with band energies (8 atoms, 54 k-points, with a search for the band edges over many further k-points): 5 s on 16 vCPUs (AMD EPYC).", "Together these used 6.9 vCPU-minutes."]}}